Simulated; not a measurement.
{"formula": "Y3Al3Cr2O12", "space_group": "Ia-3d", "property": "orbital make-up of the electronic states", "method": {"name": "r²SCAN+U (U = 1 eV on Cr), with Löwdin's projections of the states", "program": "our DFT code", "known_error": "In our tests on eleven compounds of Cr to Ni, VASP's U, which acts on other orbitals than our DFT code's, gave the d states 1 to 9 points more of the valence edge, in one made the lowest empty state another band's, and moved the d states' centre up by up to 0.4 eV and the anion's p down by up to 0.6 in the five where those were compared, while another choice of orbitals often changes a share by 10 to 60% of itself."}, "notes": ["Our DFT code projects the states on free atoms' orbitals, made orthogonal by Löwdin's method, and our own script averages over energy, so counts and shares are approximate.", "A shell's centre is the mean energy of the middle 80% of its filled states, over all its element's atoms, and its marks are the means around their 10% and 90% points. Its count includes its share of the bonds, so a formally empty shell has one too.", "What a shell has below the lowest energy that is counted, as in the 2s bands of N, O and F, is left out, so its count can be short.", "Energies are from the valence-band top, and states are counted down to −12 eV. A shell may have gaps between its marks, so its centre is a mean and needn't be a level. Weight in a distant band can pull a mark far out, and the centre too.", "The U lowers the filled states of the shell that it acts on and raises the empty ones, so these figures depend on its size.", "The shares of the highest filled and the lowest empty state are means over any states that are degenerate with them. Those within 0.3 eV can differ, since a flatter band nearby can outweigh that state.", "The rest of the states lies in shells that aren't named, such as most elements' outer s, or in no orbital, as between the atoms. Most metals' empty p shells aren't projected on, so their neighbours' counts and shares take in part of that weight.", "The d shell of Y is wide enough to take in part of the neighbours' states, so its weight in the filled states can be too high.", "The remaining notes are on the crystal's structure and ground state.", "In our tests on oxides, the gap in r²SCAN with a U missed measured ones by 0.5 eV on average, and was about as often too wide as too narrow.", "r²SCAN+U can choose the wrong magnetic order, or give one to a crystal that really has none."], "caution": "The crystal's structure or ground state is in some doubt; see the notes after the results.", "structure": {"cell": {"a": 12.14}, "sites": [["Y", "24c", 0.125, 0, 0.25], ["Al", "24d", 0.375, 0, 0.25], ["Cr", "16a", 0, 0, 0], ["O", "96h", 0.031, 0.0539, 0.6527]], "relaxed_in": "r²SCAN+U (U = 1 eV on Cr)", "starting_structure": "a calculated one from the Materials Project"}, "values": {"filled_shells": {"Y 4d": {"electrons_per_atom": 1.1, "centre_eV": -3.77, "lower_mark_eV": -5.7, "upper_mark_eV": -2.0}, "Al 3p": {"electrons_per_atom": 0.7, "centre_eV": -4.31, "lower_mark_eV": -5.4, "upper_mark_eV": -2.4}, "Cr 3d": {"electrons_per_atom": 4.1, "centre_eV": -2.06, "lower_mark_eV": -5.0, "upper_mark_eV": -0.2}, "O 2p": {"electrons_per_atom": 5.1, "centre_eV": -3.26, "lower_mark_eV": -5.3, "upper_mark_eV": -1.7}}, "shares_within_0.3_eV_of_the_valence_band_top_percent": {"Cr 3d": 61, "O 2p": 34, "Y 4d": 1, "Al 3p": 1, "the rest": 3}, "shares_within_0.3_eV_of_the_conduction_band_bottom_percent": {"Cr 3d": 63, "O 2p": 15, "Y 4d": 7, "Al 3p": 3, "the rest": 11}, "shares_of_the_highest_filled_state_percent": {"Cr 3d": 55, "O 2p": 42, "Y 4d": 1, "the rest": 2}, "shares_of_the_lowest_empty_state_percent": {"Cr 3d": 55, "Y 4d": 19, "O 2p": 12, "Al 3p": 3, "the rest": 11}, "other_spins_edge_below_the_valence_band_top_eV": 1.39, "other_spins_edge_above_the_conduction_band_bottom_eV": 0.4, "top_and_bottom_have_opposite_spins": false}, "ground_state": {"method": "r²SCAN+U", "program": "our DFT code", "energy_above_hull_meV_per_atom": 0, "magnetic_order": "ferromagnetic", "kind_of_order_is_decided_in_this_method": false}, "notes_on_the_results": {"notes": ["The remaining notes are on the crystal's structure and ground state.", "The magnetic order is undecided, since the lowest states are too close to rank with confidence.", "The gap depends on the order: in r²SCAN+U and on the same k-points, another state, with opposed spins and no net moment, has a gap that is 0.30 eV wider."]}, "run_times": {"this_property": ["Our DFT code, r²SCAN+U single point with density of states (80 atoms, 3×3×3 k-mesh, 7×7×7 k-mesh for the density of states, spin-polarised): 10 min on 16 vCPUs (Intel Xeon)."]}}